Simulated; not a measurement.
{"formula": "SrIrN", "space_group": "P4_2/mmc", "property": "relaxed structure and formation energy", "method": {"name": "r²SCAN", "program": "our DFT code", "known_error": "On compounds other than oxides and halides in our tests, it missed measured formation enthalpies by 0.06 eV per atom and volumes by 1.6% on average. Its competing phases and elements may have used any of our builds. Put on one zero, their energies agreed within 0.13 meV per atom in nine of ten, but about one magnetic run in fifty ended in another state."}, "notes": ["A learned potential took the relaxation's first steps, and DFT finished it. No distortion of lower symmetry was looked for, except any that an order of spins or orbitals brings, so the crystal may be unstable against one.", "The values with spin–orbit coupling rest on a further run, with no atom moved. All the others leave it out. In our tests on six compounds, our DFT code and VASP differed by 0.01 eV per atom on average in the coupling's effect on the formation energy.", "The hull is built from a list of measured and predicted phases of these elements, in the same method. Most of those were relaxed by a learned potential and then loosely by DFT, which in a few left the potential's cell as it was.", "In our tests the cohesive energies of 22 transition metals missed by 0.4 eV per atom on average, and a compound carries its elements' errors in proportion.", "The states at the Fermi level are averaged over about 0.1 eV.", "The formation energy is relative to fcc Sr (ferromagnetic in r²SCAN, unlike the real metal; the moments lower that metal by about 8 meV per Sr atom), fcc Ir and N₂ molecules.", "Our list of phases has no other structure of this formula, so none was compared."], "values": {"formation_energy_eV_per_atom": -0.722, "energy_above_hull_meV_per_atom": 0, "cohesive_energy_eV_per_atom": 5.29, "band_gap_eV": 0.0, "states_at_fermi_level_per_eV_per_atom": 0.26, "unenhanced_sommerfeld_coefficient_mJ_per_K2_per_mol_of_atoms": 0.61, "density_g_per_cm3": 8.76, "volume_Å3_per_atom": 18.57, "magnetic_order": "none", "formation_energy_with_spin_orbit_eV_per_atom": -0.711, "band_gap_with_spin_orbit_eV": 0.0, "states_at_fermi_level_with_spin_orbit_per_eV_per_atom": 0.28, "dimensions_of_bonding": 3, "is_polar": false, "nearest_neighbours_Å": {"Ir–N": 1.88, "Sr–N": 2.73}, "neighbours": {"Sr": "4 N at 2.73 Å and 8 Ir at 3.31 Å", "Ir": "2 N at 1.88 Å (180° apart) and 8 Sr at 3.31 Å", "N": "2 Ir at 1.88 Å (180° apart) and 4 Sr at 2.73 Å [NIr₂Sr₄ octahedron, angles 87 to 93°]"}, "shortest_distances_of_other_pairs_Å": {"Sr–Sr": 3.75, "Ir–Ir": 3.75}, "lowest_mixture_of_other_formulas": [{"formula": "Sr2IrN2", "space_group": "I4/mmm", "share_of_atoms": 0.833, "formation_energy_eV_per_atom": -0.714, "structure_is_from": "Alexandria"}, {"formula": "Ir", "share_of_atoms": 0.167}], "energy_above_that_mixture_meV_per_atom": -127}, "structure": {"cell": {"a": 3.752, "c": 7.915}, "sites": [["Sr", "2e", 0, 0, 0.25], ["Ir", "2b", 0.5, 0.5, 0], ["N", "2c", 0, 0.5, 0]], "relaxed_in": "r²SCAN", "before_relaxation": {"source": "a calculated one from the Alexandria database", "space_group": "P4_2/mmc", "cell": {"a": 3.778, "c": 8.003}, "sites": [["Sr", "2e", 0, 0, 0.25], ["Ir", "2b", 0.5, 0.5, 0], ["N", "2c", 0, 0.5, 0]]}}, "notes_on_the_results": {"notes": ["Through its 4 N, Sr shares edges with 2 Sr, and corners with 8 Sr (Sr–N–Sr 87 to 180°). That count leaves out Ir.", "The relaxed crystal is itself among the listed phases, one from OQMD.", "No lower state came from starting with parallel spins."]}, "run_times": {"relaxation_and_ground_state": ["The learned potential PET-MAD, first guess at the structure, which DFT may not use (6 atoms): 14 s on 4 vCPUs (AMD EPYC).", "Our DFT code, r²SCAN single point, 5 runs (6 atoms): from 6 s (72 k-points, spin-polarised) to 11 s (784 k-points) on 4 vCPUs (AMD EPYC), summing to 41 s.", "Our DFT code, r²SCAN relaxation (6 atoms, 300 k-points, 5 steps): 11 s on 4 vCPUs (AMD EPYC).", "Our DFT code, r²SCAN relaxation (6 atoms, 784 k-points, 4 steps): 7 s on 16 vCPUs (AMD EPYC).", "Our DFT code, r²SCAN single point with band energies (6 atoms, 384 k-points, bands at 205 k-points): 11 s on 4 vCPUs (AMD EPYC).", "Our DFT code, r²SCAN single point with density of states (6 atoms, 216 k-points, 1,728-point k-mesh for the density of states): 13 s on 4 vCPUs (AMD EPYC).", "Our DFT code, r²SCAN+SOC single point with density of states (6 atoms, 216 k-points, 1,728-point k-mesh for the density of states): 12 s on 16 vCPUs (Intel Xeon).", "Together these used 11 vCPU-minutes."]}}